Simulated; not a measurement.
{"series": "desorption of a radical, as the crystal changes (reaction: H* → H(g); face: (001)-β2(2×4); cover of the other sites: none; site: a threefold atom at the trench's edge and the dimer atom that it bears; other atom's group: nothing)", "what_changes": "the crystal", "about": "These values are gathered from the members' own records, and the series may have further members that aren't given here. A pair of members is compared in the methods that have both. The methods disagree on it if two put it in opposite orders, each by more than any stated margin, and it's otherwise too close to tell if one is within that margin. Signs are counted likewise. A percentage is null where the mean size is within the margin. Agreement between methods doesn't show that they're right.", "quantities": [{"quantity": "the desorption energy, in eV", "methods_and_checks": ["Plane-wave PAW DFT on slabs in the DFT code, with no zero-point terms. A learned potential proposed the structures, r²SCAN+rVV10 converged them, and any other method is a single point on those. Too few measurements were found to check this sort of step. Against the measured barrier to methyl's desorption from GaAs(001), whose face and coverage needn't be ours, r²SCAN+rVV10 was 0.37 eV too low (19% of its size). On the same structures the error was 0.26 eV (13%) in HSE06-D3(BJ), 0.36 eV (18%) in rev-vdW-DF2, 0.74 eV (38%) in RPBE. RPBE has no dispersion term, so can put a state that dispersion binds, as it does a large adsorbed molecule, far too high. The methods' agreement is therefore also counted without it."], "members": [{"member": "GaAs, at a surface Ga atom at the trench's edge", "r²SCAN+rVV10": 1.84, "HSE06-D3(BJ)": 1.74, "rev-vdW-DF2": 1.81, "RPBE": 1.58}, {"member": "InAs, at a surface In atom at the trench's edge", "r²SCAN+rVV10": 1.61, "HSE06-D3(BJ)": 1.53, "rev-vdW-DF2": 1.58, "RPBE": 1.37}], "agreement": {"margin": 0.03, "all methods but RPBE": {"on_each_member's_sign": {"agree": 2, "disagree": 0}, "on_each_pair's_order": {"agree": 1, "disagree": 0}}, "all methods": {"on_each_member's_sign": {"agree": 2, "disagree": 0}, "on_each_pair's_order": {"agree": 1, "disagree": 0}}, "HSE06-D3(BJ) against r²SCAN+rVV10": {"on_each_member's_sign": {"agree": 2, "disagree": 0}, "on_each_pair's_order": {"agree": 1, "disagree": 0}, "mean_difference": -0.09, "mean_absolute_difference_as_percent_of_the_mean_size": 5.2, "mean_absolute_difference_in_changes_between_members_as_percent_of_their_mean_size": 8.7}, "rev-vdW-DF2 against r²SCAN+rVV10": {"on_each_member's_sign": {"agree": 2, "disagree": 0}, "on_each_pair's_order": {"agree": 1, "disagree": 0}, "mean_difference": -0.03, "mean_absolute_difference_as_percent_of_the_mean_size": 1.7, "mean_absolute_difference_in_changes_between_members_as_percent_of_their_mean_size": 0.0}, "RPBE against r²SCAN+rVV10": {"on_each_member's_sign": {"agree": 2, "disagree": 0}, "on_each_pair's_order": {"agree": 1, "disagree": 0}, "mean_difference": -0.25, "mean_absolute_difference_as_percent_of_the_mean_size": 14.5, "mean_absolute_difference_in_changes_between_members_as_percent_of_their_mean_size": 8.7}}}]}